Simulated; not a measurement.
{"formula": "LaIn(AsO4)2", "space_group": "I-4", "property": "elastic stiffness", "method": {"name": "r²SCAN, from the stresses under strains of about 1% with the atoms relaxed, at 0 K", "program": "dft", "known_error": "In our tests of r²SCAN on semiconductors and insulators without moments, the bulk modulus was typically 6% from the measured one (167 crystals), and the shear modulus 4%, mostly too high (57)."}, "notes": ["The constants are the independent ones, in Voigt's notation, with x along a and y in the plane of a and b.", "The first three moduli are a polycrystal's, as Hill's means of Reuss's and Voigt's bounds, and they give the sound speeds and the Debye temperature. The hydrostatic bulk modulus is a single crystal's, in the limit of zero pressure. The minimum conductivity is Cahill's estimate of what vibrations alone would carry in the same solid fully disordered, at high temperature, and isn't the crystal's.", "An elastically stable crystal can still have unstable vibrations.", "The remaining notes are on the crystal's structure and ground state.", "The gap in r²SCAN is typically 20 to 30% too narrow, by our tests."], "values": {"bulk_modulus_GPa": 145, "shear_modulus_GPa": 39.4, "young_modulus_GPa": 108, "poisson_ratio": 0.38, "elastically_stable": true, "elastic_constants_GPa": {"C11": 230, "C12": 139, "C13": 105, "C33": 172, "C44": 25.4, "C66": 70.2, "C16": 17.1}, "density_g_per_cm3": 6.06, "hydrostatic_bulk_modulus_GPa": 141, "bulk_modulus_bounds_GPa": [141, 148], "shear_modulus_bounds_GPa": [35.7, 43.1], "universal_anisotropy_index": 1.1, "bulk_over_shear_modulus": 3.67, "young_moduli_along_x_y_z_GPa": [123, 123, 113], "linear_compressibilities_along_x_y_z_per_TPa": [1.62, 1.62, 3.82], "longitudinal_sound_speed_km_per_s": 5.7, "transverse_sound_speed_km_per_s": 2.55, "mean_sound_speed_km_per_s": 2.88, "debye_temperature_K": 373, "minimum_lattice_thermal_conductivity_W_per_m_K": 1.1}, "structure": {"cell": {"a": 5.015, "c": 11.577}, "sites": [["La", "2a", 0, 0, 0], ["In", "2c", 0, 0.5, 0.25], ["As", "2b", 0, 0, 0.5], ["As", "2d", 0, 0.5, 0.75], ["O", "8g", 0.1339, 0.2489, 0.4194], ["O", "8g", 0.1581, 0.7505, 0.8223]], "relaxed_in": "r²SCAN", "starting_structure": "a calculated one from the Alexandria database"}, "ground_state": {"method": "r²SCAN", "program": "dft", "energy_above_hull_meV_per_atom": 67, "magnetic_order": "none"}, "run_times": {"this_property": ["r²SCAN relaxation in a fixed cell for the elastic constants, 4 runs (12 atoms, 128 k-points): from 13 s (5 steps) to 23 s (6 steps) on 16 vCPUs (AMD EPYC), summing to 71 s.", "r²SCAN relaxation in a fixed cell for the elastic constants (12 atoms, 128 k-points, 1 step): 10 s on 4 vCPUs (AMD EPYC).", "Together these used 20 vCPU-minutes."]}}